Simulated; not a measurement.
{"formula": "CeGdAs", "space_group": "I4/mmm", "property": "optical response and colour of a metal", "method": {"name": "r²SCAN", "program": "dft", "known_error": "In our tests on 21 metals, its reflectance near 633 nm missed the measured one by 4 percentage points in the median, but by 19 to 28 in copper, TiN and AuAl₂, and in an earlier test by 38 in VN."}, "notes": ["The spectrum is that of independent particles, without local fields or spin–orbit coupling. The free electrons' damping isn't calculated, but taken as 0.1 eV. The transitions between bands are smeared by 0.1 eV, and their lifetimes, which would smooth peaks and dips, are left out.", "A reflectance is a flat surface's at normal incidence, and the colour is that of its mirror reflection in daylight. They and ε are means over polarisations. The film is free-standing and has that mean ε, and the sunlight is AM1.5G. The sphere is far smaller than the wavelength, and a value for a range is a mean over photon energy.", "These are the figures of the magnetic order that is given, and can change much with that order. The plasma energy and colour can be far off if the moments are false. Correlation, which makes the electrons of a narrow f band heavier, is left out, so the real plasma energies are probably lower. r²SCAN misplaces the f levels of Ce and Gd, so the transitions from or to them are unreliable.", "The lowest plasmon is taken as the first energy at which ε₁ rises through zero with an ε₂ under 2, or under 5 if that zero is sharp. The strongest peak of energy loss can lie far higher. Over 8 eV ε₁ often grazes zero, so the plasmon can be many eV wide, and another zero could have counted. Its energy hasn't been tested against measurement.", "The remaining notes are on the crystal's structure and ground state.", "r²SCAN leaves the 4f electron of trivalent Ce at the Fermi level, which can make an insulator a metal. A partly filled 4f shell has several states in r²SCAN, and a calculation can end in one that is up to 0.1 eV per atom above the lowest.", "r²SCAN can give a metal moments that are too large, or that the real one lacks, and can choose the wrong order."], "structure": {"cell": {"a": 4.166, "c": 16.984}, "sites": [["Ce", "4c", 0, 0.5, 0], ["Gd", "4e", 0, 0, 0.1819], ["As", "4e", 0, 0, 0.361]], "relaxed_in": "r²SCAN", "starting_structure": "a guess, made by putting other elements into another crystal's structure, and relaxing or resizing it with learned potentials"}, "values": {"unscreened_plasma_energy_of_free_electrons_eV": 3.07, "least_unscreened_plasma_energy_over_polarisations_eV": 1.34, "polarisation_of_plasmon_and_onset": "across c", "lowest_plasmon_eV": 13.53, "interband_onset_eV": null, "reflectance_percent": {"450 nm": 45, "550 nm": 43, "633 nm": 45, "650 nm": 45}, "permittivity_at_633_nm": {"ε1": 3.0, "ε2": 14}, "interband_ε2": {"0.5 eV": 46, "0.75 eV": 33, "1 eV": 32, "1.25 eV": 24, "1.5 eV": 17, "2 eV": 14, "3 eV": 13, "5 eV": 8.0}, "colour_CIELAB": {"L*": 72, "a*": 2, "b*": -1, "C*": 2}, "sunlight_absorbed_by_an_opaque_piece_percent": 49, "daylight_through_a_10_nm_film_percent": 33, "width_of_hyperbolic_range_eV": 0.0, "absorption_of_a_small_sphere_in_water_um2_per_um3": {"400 to 700 nm": 15, "700 to 1350 nm": 6.5}, "mean_interband_ε2_from_800_to_2500_nm": 29}, "ground_state": {"method": "r²SCAN", "program": "dft", "energy_above_hull_meV_per_atom": 0, "magnetic_order": "ferrimagnetic"}, "notes_on_the_results": {"notes": ["The free electrons' plasma energy is 3.07 eV (3.6 across c and 1.3 along c). The plasmon is given for light polarised across c, where the crystal conducts best. That polarisation's ε₁ first rises through zero at 0.79 eV, but with an ε₂ of 42 that is too damped to count as a plasmon. The lowest zero that is sharp, or has little loss, is the plasmon at 13.53 eV.", "For light polarised across c, the ε₂ of the transitions between bands is already over 1 at 0.3 eV, the lowest energy that is looked at, so no onset is given. A clear window, in which it stays under 1 just above the plasmon, is looked for only where the plasmon lies under 5 eV.", "At 633 nm, depending on the polarisation, it reflects 47% across c and 40% along c, a contrast of 8 points by the unrounded values.", "The absorption of a small sphere of it in water has no strong, clear peak between 0.5 and 5 eV, but rises to 54 μm² per μm³ by 5 eV. The sphere's plasmon needs ε₁ near −3.5 and a small ε₂.", "From 0.85 eV to 1.82 eV, ε₁ is negative for one polarisation and positive for another, and that is the widest of several such stretches. But to count as hyperbolic it has to be larger in size than ε₂ in both, and no such range is 0.05 eV wide. Within that stretch it comes nearest at 1.32 eV, where ε is −9.6 + 24i across c and 7.7 + 16i along c."]}, "run_times": {"this_property": ["r²SCAN single point with independent-particle optics (6 atoms, 576 k-points, 90 empty bands, k·p interpolation between the k-points, spin-polarised): 32 min on 16 vCPUs (Intel Xeon)."]}}